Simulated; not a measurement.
{"material": "amorphous SiO₂/largely crystalline HfO₂ with an oxide layer of 50% P and 50% V, at 10.9×10¹⁴ cations/cm²", "family": "thinner and thicker dipole layers between amorphous silica and largely crystalline hafnia", "design": {"dopant": "P", "codopant": "V", "share": 50, "cations": 12}, "added_cations_1e14_per_cm2": {"P": 5.44, "V": 5.44}, "method": "Learned potentials made this structure. NEP89 quenched the two films, and PET-MAD relaxed them, and then, with every mass set to 25 u, melted the middle of the stack at 5000 K, held it at 3200 K for 4.5 ps, cooled it to 1400 K in 9 ps and then to 100 K, and relaxed it. r²SCAN at 500 eV (PAW, Γ point, dipole correction) then relaxed it for up to 12 steps, towards 0.12 eV/Å. Atoms tagged 0 stayed where the potentials put them, and those tagged 2 moved as one body. The undoped stacks' and crystalline oxides' values were calculated beforehand in the DFT code, with the same PAW files. A threshold shift is the vacuum step of a blank, which is the same stack with a layer of HfO₂, less this stack's. In trials with P alone, at eight cations a cell, no chain of bonds joined the silica to the hafnia in 3 of 16 cells. The shift of such a cell is that of two separate faces with the oxide between them, and not of a bonded gate stack. The blank's layer has as many cations as this one. What HSE06 adds to the blank is taken from a blank with eight. No cell was tested for whether bonds still join the silica to the hafnia.", "check_against_measurements": "At this dose the method failed its check. With La, Al and Y, mean shifts from the blank were 0.37 V off, where predicting no shift gives 0.29, though the three came out in the measured order. From the stack with no layer, which wasn't the check's zero, they were 0.20 V off. The measured values were interpolated or scaled from other doses, and the other elements and quantities are unchecked at this one. No measured shift was compared for P. No measured shift was compared for V.", "limits": "There is no silicon channel, gate metal or fixed charge, and the layer was put at the interface by hand. The potentials have no explicit long-range electrostatics. PET-MAD's energies favour large dipoles more than r²SCAN's do, so it probably exaggerates differences between layers. The slab's free faces can set its gap. The melt's height is fixed by an assumed volume for each oxide, which the added thickness mostly repeats.", "note": "This is one small glass. Its step scatters from glass to glass by 0.6 to 1.2 V, depending on the layer, so only the mean of many is a prediction. A state's shares are as the DFT code divides it among the atoms, and another division would give other shares.", "zero_of_the_shifts": "The blank only adds HfO₂ to HfO₂, which should shift nothing, yet its vacuum step lies 0.41 ± 0.05 V from that of the stack with no layer, for an unknown cause. So the zero of these shifts is unsure by about that much, and those from the blank were mostly more negative than the measured ones.", "r2SCAN": {"vacuum_step_hafnia_less_silica_eV": -1.27, "slab_gap_eV": 1.3, "highest_filled_state_shares": {"O": 0.96, "Si": 0.0, "Hf": 0.04, "V": 0.0, "P": 0.0}, "lowest_empty_state_shares": {"O": 0.26, "Si": 0.0, "Hf": 0.01, "V": 0.72, "P": 0.01}, "threshold_shift_V": -0.417, "largest_force_left_eV_per_angstrom": 0.078, "dopants": {"P": {"effective_coordination_number": 3.92, "oxygen_bond_angstrom": 1.538, "share_of_its_oxygens_on_Si": 0.17, "share_of_its_oxygens_on_Hf": 0.58}, "V": {"effective_coordination_number": 3.8, "oxygen_bond_angstrom": 1.707, "share_of_its_oxygens_on_Si": 0.05, "share_of_its_oxygens_on_Hf": 0.55}}, "Si_O_Si_bridges": 46, "oxygens_on_one_Si": 5, "O_O_bonds": 0}, "structure_from_the_learned_potentials": {"cell_angstrom": [10.5, 10.5, 32.0], "elements": "O O O O O Si O Si O O O O Si O Si O Si O Si O O O O Si O Si Si Si O Si O O O Si O Si Si O Si Si O O Si O O Si O Si O O O O O O O Si Si O O O O Si O O O O O O Si O O Si O Hf O O O O Hf Hf O O Hf O O Hf O O Hf O Hf O O O O O Hf O Hf O O O O O O O Hf O O O Hf Hf Hf O O Hf O Hf Hf O O O Hf Hf Hf O O O O O O Hf Hf Hf O O Hf O O O O O O Hf O V O O O V O O O O O O O O P O O V O O O O O O O O O O O O O P O O P P O P V P V V", "tags": "000101110101011001100000000101101110000000101101110011000101111110111101122221211211221121212222121122221221211221121212221111222112111211111212111111111111111111111111111111111111111111", "positions_angstrom": [[1.98, 3.914, 7.891], [7.871, 2.614, 8.009], [5.545, 5.747, 6.513], [4.817, 7.906, 10.083], [4.013, 0.08, 5.933], [1.105, 1.681, 11.717], [3.459, 5.605, 10.257], [0.738, 4.775, 11.596], [9.98, 6.447, 5.131], [8.613, 2.503, 13.25], [4.756, 4.007, 8.281], [3.026, 9.785, 10.513], [0.583, 4.335, 8.621], [6.668, 9.719, 10.115], [3.976, 8.683, 11.23], [0.914, 9.46, 8.871], [7.845, 2.907, 6.394], [3.993, 3.143, 10.59], [2.031, 10.493, 9.448], [8.814, 4.104, 5.873], [8.344, 1.584, 5.559], [6.611, 7.559, 8.19], [1.002, 4.284, 5.477], [5.262, 9.753, 6.549], [1.362, 9.98, 6.357], [8.335, 0.04, 6.081], [10.143, 5.045, 5.972], [8.784, 1.303, 12.118], [5.351, 8.254, 5.926], [5.536, 4.307, 13.376], [10.333, 0.819, 12.321], [2.798, 0.661, 8.185], [0.536, 3.2, 11.85], [6.207, 10.384, 11.552], [2.621, 1.557, 12.305], [9.176, 7.733, 5.77], [5.084, 4.227, 6.711], [10.095, 8.07, 7.066], [2.203, 3.553, 6.303], [0.196, 9.522, 7.422], [6.27, 3.27, 6.143], [4.989, 9.603, 8.136], [4.076, 2.222, 11.922], [9.394, 0.018, 7.336], [8.574, 1.764, 10.563], [4.495, 4.458, 9.784], [2.123, 1.965, 5.998], [3.345, 5.992, 11.847], [7.609, 0.187, 12.366], [4.404, 3.139, 13.195], [6.756, 10.362, 6.42], [8.835, 9.25, 5.152], [3.104, 7.591, 12.012], [5.122, 9.344, 12.201], [10.26, 2.956, 8.793], [2.582, 0.539, 6.585], [6.294, 7.138, 6.643], [1.262, 1.194, 10.195], [7.734, 7.048, 5.962], [4.647, 5.546, 12.654], [8.371, 4.252, 10.098], [7.227, 5.013, 10.953], [5.934, 5.132, 10.067], [2.016, 5.268, 12.421], [0.239, 4.31, 16.733], [10.331, 5.324, 7.574], [5.331, 1.249, 11.54], [0.862, 5.028, 10.021], [8.743, 2.846, 9.358], [9.714, 0.337, 17.031], [3.7, 4.014, 5.895], [5.861, 8.672, 9.133], [6.818, 4.771, 19.08], [1.816, 7.305, 25.341], [5.314, 0.622, 26.869], [0.066, 0.935, 25.042], [5.313, 3.429, 26.807], [0.815, 5.311, 22.28], [8.817, 2.055, 25.336], [1.859, 8.674, 17.598], [0.212, 9.035, 18.652], [1.814, 0.622, 26.864], [3.322, 2.588, 22.144], [8.868, 3.307, 18.454], [5.318, 8.682, 26.815], [5.317, 7.306, 25.345], [3.82, 6.826, 21.331], [5.98, 8.929, 21.383], [3.567, 9.97, 26.44], [1.965, 7.79, 23.173], [0.068, 9.972, 26.438], [5.129, 2.27, 23.109], [3.566, 0.936, 25.049], [8.816, 5.87, 26.866], [5.311, 5.868, 26.868], [7.07, 8.714, 24.863], [9.149, 1.108, 21.338], [0.066, 6.188, 25.046], [7.215, 6.333, 22.645], [5.887, 4.728, 22.37], [1.814, 5.868, 26.862], [3.566, 6.189, 25.046], [1.812, 3.429, 26.801], [7.065, 6.19, 25.053], [10.185, 10.165, 22.092], [3.559, 3.458, 24.851], [0.063, 4.718, 26.431], [8.065, 8.667, 17.623], [0.066, 8.709, 24.86], [8.838, 7.413, 23.162], [10.37, 3.707, 22.751], [3.562, 4.719, 26.432], [5.315, 2.054, 25.339], [10.368, 2.599, 21.133], [0.647, 7.642, 20.895], [7.067, 9.972, 26.444], [2.506, 10.491, 18.398], [1.815, 2.054, 25.333], [0.039, 8.34, 22.593], [1.819, 8.68, 26.81], [8.814, 3.43, 26.805], [0.061, 3.46, 24.848], [1.875, 6.139, 20.874], [10.08, 2.465, 17.02], [3.86, 8.323, 22.707], [8.804, 2.165, 23.197], [7.064, 3.463, 24.854], [7.066, 0.94, 25.055], [8.818, 8.681, 26.818], [2.947, 7.826, 19.197], [1.152, 9.586, 15.888], [7.064, 4.72, 26.437], [6.987, 3.06, 22.701], [4.998, 5.271, 20.611], [7.227, 6.265, 16.74], [8.821, 0.623, 26.866], [7.468, 7.028, 18.823], [1.697, 2.44, 23.168], [3.233, 4.385, 21.379], [8.439, 4.675, 22.721], [6.696, 6.538, 20.754], [3.574, 8.712, 24.859], [4.146, 5.703, 18.738], [8.817, 7.308, 25.346], [9.247, 6.071, 18.49], [7.33, 6.106, 15.133], [5.018, 3.059, 20.335], [8.51, 8.343, 20.02], [7.79, 6.516, 11.314], [5.626, 10.468, 21.423], [5.456, 7.318, 23.303], [6.443, 3.092, 14.412], [7.226, 7.774, 14.357], [5.869, 5.388, 14.698], [1.106, 2.084, 18.377], [8.373, 4.687, 14.567], [8.715, 0.48, 19.486], [2.692, 1.618, 20.344], [4.102, 7.203, 18.332], [9.293, 8.057, 12.516], [4.075, 10.349, 22.251], [9.061, 9.41, 18.792], [0.95, 6.932, 17.1], [5.277, 0.423, 19.692], [9.89, 7.434, 10.159], [6.805, 4.274, 12.31], [6.587, 2.424, 18.331], [3.614, 2.159, 18.102], [9.967, 5.69, 12.099], [7.021, 0.881, 21.908], [9.537, 7.121, 15.047], [0.459, 1.467, 15.345], [7.659, 2.964, 20.607], [1.253, 5.214, 19.21], [3.626, 7.615, 16.935], [9.305, 6.947, 11.392], [5.508, 7.741, 18.617], [9.471, 9.932, 14.711], [7.549, 3.434, 19.151], [7.954, 3.172, 14.495], [8.459, 2.518, 15.756], [2.375, 1.427, 18.851], [8.874, 8.298, 14.211], [10.492, 0.06, 15.724], [5.072, 1.989, 19.071], [0.265, 5.619, 17.876]]}, "structure_after_r2SCAN": {"cell_angstrom": [10.5, 10.5, 32.0], "elements": "O O O O O Si O Si O O O O Si O Si O Si O Si O O O O Si O Si Si Si O Si O O O Si O Si Si O Si Si O O Si O O Si O Si O O O O O O O Si Si O O O O Si O O O O O O Si O O Si O Hf O O O O Hf Hf O O Hf O O Hf O O Hf O Hf O O O O O Hf O Hf O O O O O O O Hf O O O Hf Hf Hf O O Hf O Hf Hf O O O Hf Hf Hf O O O O O O Hf Hf Hf O O Hf O O O O O O Hf O V O O O V O O O O O O O O P O O V O O O O O O O O O O O O O P O O P P O P V P V V", "tags": "000101110101011001100000000101101110000000101101110011000101111110111101122221211211221121212222121122221221211221121212221111222112111211111212111111111111111111111111111111111111111111", "positions_angstrom": [[1.98, 3.914, 7.891], [7.871, 2.614, 8.009], [5.545, 5.747, 6.513], [4.818, 7.872, 10.068], [4.013, 0.08, 5.933], [1.162, 1.611, 11.728], [3.502, 5.554, 10.313], [0.79, 4.703, 11.616], [9.98, 6.447, 5.131], [8.709, 2.362, 13.266], [4.756, 4.007, 8.281], [3.019, 9.715, 10.517], [0.583, 4.335, 8.621], [6.691, 9.672, 10.104], [3.995, 8.631, 11.238], [0.914, 9.46, 8.871], [7.845, 2.907, 6.394], [4.026, 3.092, 10.622], [2.052, 10.465, 9.446], [8.814, 4.104, 5.873], [8.344, 1.584, 5.559], [6.611, 7.559, 8.19], [1.002, 4.284, 5.477], [5.262, 9.753, 6.549], [1.362, 9.98, 6.357], [8.335, 0.04, 6.081], [10.143, 5.045, 5.972], [8.848, 1.199, 12.095], [5.351, 8.254, 5.926], [5.611, 4.171, 13.427], [10.398, 0.719, 12.3], [2.798, 0.661, 8.185], [0.603, 3.129, 11.881], [6.25, 10.325, 11.545], [2.678, 1.476, 12.317], [9.176, 7.733, 5.77], [5.084, 4.227, 6.711], [10.095, 8.07, 7.066], [2.203, 3.553, 6.303], [0.196, 9.522, 7.422], [6.27, 3.27, 6.143], [4.989, 9.603, 8.136], [4.13, 2.144, 11.934], [9.394, 0.018, 7.336], [8.625, 1.693, 10.551], [4.518, 4.406, 9.805], [2.123, 1.965, 5.998], [3.412, 5.917, 11.91], [7.66, 0.102, 12.35], [4.489, 3.001, 13.244], [6.756, 10.362, 6.42], [8.835, 9.25, 5.152], [3.193, 7.521, 12.07], [5.152, 9.301, 12.191], [10.26, 2.956, 8.793], [2.582, 0.539, 6.585], [6.294, 7.138, 6.643], [1.317, 1.184, 10.194], [7.734, 7.048, 5.962], [4.694, 5.419, 12.729], [8.395, 4.185, 10.134], [7.255, 4.919, 11.003], [5.96, 5.055, 10.122], [2.057, 5.212, 12.45], [0.471, 3.949, 16.784], [10.331, 5.324, 7.574], [5.391, 1.197, 11.518], [0.882, 4.985, 10.042], [8.757, 2.801, 9.358], [9.928, -0.025, 17.174], [3.7, 4.014, 5.895], [5.853, 8.658, 9.125], [7.108, 4.349, 19.209], [2.108, 6.859, 25.466], [5.605, 0.176, 26.994], [0.357, 0.489, 25.168], [5.604, 2.983, 26.932], [1.108, 4.857, 22.387], [9.108, 1.609, 25.461], [2.124, 8.277, 17.671], [0.49, 8.616, 18.765], [2.105, 0.176, 26.989], [3.589, 2.12, 22.234], [9.147, 2.881, 18.573], [5.609, 8.236, 26.94], [5.609, 6.86, 25.471], [4.091, 6.396, 21.452], [6.271, 8.499, 21.544], [3.858, 9.524, 26.566], [2.25, 7.356, 23.288], [0.359, 9.526, 26.564], [5.399, 1.828, 23.193], [3.857, 0.49, 25.174], [9.108, 5.424, 26.991], [5.603, 5.422, 26.994], [7.362, 8.268, 24.989], [9.439, 0.665, 21.48], [0.357, 5.742, 25.172], [7.5, 5.894, 22.785], [6.172, 4.291, 22.481], [2.106, 5.422, 26.987], [3.857, 5.743, 25.171], [2.104, 2.983, 26.927], [7.357, 5.744, 25.179], [10.491, 9.727, 22.216], [3.851, 3.012, 24.977], [0.355, 4.272, 26.556], [8.307, 8.263, 17.77], [0.357, 8.263, 24.986], [9.123, 6.97, 23.283], [10.656, 3.262, 22.875], [3.853, 4.273, 26.558], [5.606, 1.608, 25.465], [10.648, 2.155, 21.255], [0.892, 7.19, 21.022], [7.359, 9.526, 26.57], [2.737, 10.112, 18.425], [2.106, 1.608, 25.458], [0.318, 7.899, 22.727], [2.111, 8.234, 26.935], [9.106, 2.984, 26.93], [0.352, 3.014, 24.973], [2.138, 5.713, 20.978], [10.299, 2.129, 17.058], [4.145, 7.891, 22.837], [9.094, 1.715, 23.32], [7.355, 3.017, 24.979], [7.358, 0.494, 25.18], [9.109, 8.235, 26.943], [3.176, 7.429, 19.324], [1.31, 9.175, 15.998], [7.356, 4.274, 26.563], [7.27, 2.626, 22.831], [5.262, 4.846, 20.753], [7.337, 5.905, 16.876], [9.112, 0.177, 26.991], [7.71, 6.626, 18.966], [1.99, 1.997, 23.282], [3.516, 3.926, 21.482], [8.725, 4.229, 22.847], [6.975, 6.119, 20.893], [3.866, 8.266, 24.984], [4.407, 5.314, 18.883], [9.109, 6.862, 25.471], [9.468, 5.672, 18.525], [7.442, 5.867, 15.267], [5.298, 2.594, 20.43], [8.795, 7.896, 20.155], [7.82, 6.417, 11.376], [5.905, 10.043, 21.557], [5.727, 6.865, 23.426], [6.557, 2.861, 14.47], [7.293, 7.586, 14.568], [5.974, 5.177, 14.764], [1.384, 1.735, 18.388], [8.463, 4.464, 14.657], [8.972, 0.034, 19.633], [2.915, 1.201, 20.395], [4.355, 6.815, 18.485], [9.303, 7.896, 12.653], [4.337, 9.928, 22.356], [9.333, 8.982, 18.934], [1.196, 6.547, 17.163], [5.548, -0.03, 19.808], [9.929, 7.391, 10.273], [6.867, 4.149, 12.355], [6.875, 2.004, 18.456], [3.906, 1.749, 18.191], [9.995, 5.573, 12.142], [7.302, 0.45, 22.03], [9.559, 6.758, 15.125], [0.666, 1.069, 15.437], [7.944, 2.534, 20.732], [1.478, 4.828, 19.289], [3.899, 7.217, 17.076], [9.329, 6.843, 11.473], [5.754, 7.362, 18.782], [9.616, 9.615, 14.86], [7.83, 3.011, 19.284], [8.063, 2.946, 14.558], [8.658, 2.263, 15.776], [2.622, 1.045, 18.897], [8.944, 8.028, 14.364], [10.682, -0.317, 15.861], [5.356, 1.531, 19.166], [0.506, 5.239, 17.948]]}, "run_times": ["melt and quench of 2 cells with the learned potential PET-MAD, 64 runs (186 atoms): 2,482 to 6,458 s each on 4 vCPUs (AMD EPYC, Intel Xeon).", "r²SCAN relaxation, 127 runs (186 atoms): 178 to 1,046 s each on 16 vCPUs (AMD EPYC, Intel Xeon).", "HSE06 single point, 4 runs (186 atoms): 775 to 1,343 s each on 16 vCPUs (AMD EPYC, Intel Xeon)."]}